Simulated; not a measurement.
{"formula": "PtInSn", "space_group": "F-43m", "property": "orbital make-up of the electronic states", "method": {"name": "r²SCAN, with Löwdin's projections of the states", "program": "our DFT code", "known_error": "In our tests on 61 crystals, our DFT code and VASP agreed within 0.05 eV on a centre and 1 point on a share nine times in ten, but another choice of orbitals often changes a share by 10 to 60% of itself, and typically moves a centre by 0.1 eV, or by 0.3 for an early metal's d and 0.7 for a metal's p."}, "notes": ["Our DFT code projects the states on free atoms' orbitals, made orthogonal by Löwdin's method, and our own script averages over energy, so counts and shares are approximate.", "A shell's centre is the mean energy of the middle 80% of its filled states, over all its element's atoms, and its marks are the means around their 10% and 90% points. Its count includes its share of the bonds, so a formally empty shell has one too.", "Energies are from the Fermi level, and states are counted down to −12 eV, or −17 for In 5s, In 5p, Sn 5s and Sn 5p. A shell may have gaps between its marks, so its centre is a mean and needn't be a level. Weight in a distant band can pull a mark far out, and the centre too.", "Densities of states are of both spins, and are converged to about 5%, except beside narrow peaks and in dips. Those at the Fermi level are averaged over about 0.1 eV, so beside a steep edge they take in its tail.", "The rest of the states lies in shells that aren't named, such as most elements' outer s, or in no orbital, as between the atoms. Most metals' empty p shells aren't projected on, so their neighbours' counts and shares take in part of that weight.", "These states are calculated without spin–orbit coupling, which would split In 5p, Pt 5d and Sn 5p."], "structure": {"cell": {"a": 6.429}, "sites": [["Pt", "4a", 0, 0, 0], ["In", "4c", 0.25, 0.25, 0.25], ["Sn", "4d", 0.75, 0.75, 0.75]], "relaxed_in": "r²SCAN", "starting_structure": "a calculated one from the Open Quantum Materials Database"}, "values": {"filled_shells": {"Pt 5d": {"electrons_per_atom": 9.0, "centre_eV": -3.73, "lower_mark_eV": -5.3, "upper_mark_eV": -2.2}, "In 5s": {"electrons_per_atom": 1.2, "centre_eV": -5.99, "lower_mark_eV": -9.4, "upper_mark_eV": -1.5}, "In 5p": {"electrons_per_atom": 1.9, "centre_eV": -4.03, "lower_mark_eV": -9.0, "upper_mark_eV": -0.7}, "Sn 5s": {"electrons_per_atom": 1.4, "centre_eV": -7.53, "lower_mark_eV": -10.0, "upper_mark_eV": -1.7}, "Sn 5p": {"electrons_per_atom": 2.5, "centre_eV": -3.67, "lower_mark_eV": -7.1, "upper_mark_eV": -0.7}}, "states_at_the_fermi_level_per_eV_per_atom": 0.3, "mean_states_per_eV_per_atom_in_ranges_from_the_fermi_level": {"−1.5 to 0 eV": 0.42, "−0.3 to 0 eV": 0.32, "0 to 0.3 eV": 0.29, "0 to 1.5 eV": 0.26}, "shares_at_the_fermi_level_percent": {"Sn 5p": 40, "In 5p": 27, "Pt 5d": 15, "In 5s": 5, "Sn 5s": 5, "the rest": 8}, "states_at_the_fermi_level_per_eV_per_atom_of_its_element": {"Pt 5d": 0.14, "In 5s": 0.046, "In 5p": 0.24, "Sn 5s": 0.041, "Sn 5p": 0.36}}, "ground_state": {"method": "r²SCAN", "program": "our DFT code", "energy_above_hull_meV_per_atom": 0, "magnetic_order": "none"}, "notes_on_the_results": {"notes": ["Within 1.5 eV of the Fermi level the density of states, per eV and atom and averaged over about 0.1 eV, is highest (0.50) at the lower end of that range. Within 1.5 eV of the Fermi level it is lowest (0.23) at +0.55 eV."]}, "run_times": {"this_property": ["Our DFT code, r²SCAN single point with density of states (3 atoms, 10×10×10 k-mesh, 18×18×18 k-mesh for the density of states): 19 s on 4 vCPUs (AMD EPYC)."]}}